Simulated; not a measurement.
{"formula": "C6H2CdN2O4", "space_group": "P2_1/c", "property": "refractive index and optical absorption", "method": {"name": "r²SCAN+rVV10 by independent particles, moved to HSE06's gap, without excitons, local fields, phonons or spin–orbit coupling", "program": "dft", "known_error": "In our tests on 54 crystals with direct gaps over 1.2 eV, it missed the refractive index measured below the gap by 3% on average, while Abbe numbers were about a quarter too high, and absorption near the edge was often only half the measured."}, "notes": ["Local fields, which are strong in a molecule or a molecular ion, would lower the index most along its bonds, and can halve the birefringence, though they hardly changed a carbonate's.", "The onsets share the error of HSE06's gap. In our tests on 150 semiconductors to which it gave 1 to 4 eV, HSE06 missed the measured gap by 0.3 eV on average, and was up to about 1 eV too narrow in ionic ones.", "Coordinates of k are in the reciprocal axes of the conventional cell.", "The remaining notes are on the crystal's structure and ground state.", "The gap in r²SCAN+rVV10 is typically 20 to 30% too narrow, by our tests."], "structure": {"cell": {"a": 10.407, "b": 5.446, "c": 11.738, "beta": 103.64}, "sites": [["Cd", "4e", 0.2316, 0.2416, 0.2639], ["C", "4e", 0.0225, 0.6919, 0.4364], ["C", "4e", 0.049, 0.5947, 0.8634], ["C", "4e", 0.1213, 0.5994, 0.5274], ["C", "4e", 0.3807, 0.7297, 0.2819], ["C", "4e", 0.4444, 0.6116, 0.3982], ["C", "4e", 0.4446, 0.2101, 0.0253], ["O", "4e", 0.0435, 0.0169, 0.7163], ["O", "4e", 0.1654, 0.5111, 0.8911], ["O", "4e", 0.3143, 0.5929, 0.204], ["O", "4e", 0.3991, 0.5438, 0.7728], ["N", "4e", 0.0978, 0.0916, 0.0899], ["N", "4e", 0.3905, 0.097, 0.9249], ["H", "4e", 0.2177, 0.6849, 0.5515], ["H", "4e", 0.3985, 0.1225, 0.5463]], "relaxed_in": "r²SCAN+rVV10", "starting_structure": "a measured one from the Crystallography Open Database"}, "values": {"refractive_index_at_long_wavelengths": 1.82, "electronic_permittivity": 3.31, "refractive_index_at_589_nm": 1.87, "refractive_index_at_589_nm_by_polarisation": {"at 36° from a": 1.71, "along b": 1.91, "at 50° from c": 1.97}, "birefringence_at_long_wavelengths": 0.239, "birefringence_at_589_nm": 0.255, "abbe_number": 22, "onset_of_direct_absorption_at_1_per_μm_eV": 3.83, "onset_above_band_gap_eV": 0.21, "onset_of_direct_absorption_at_10_per_μm_eV": 4.06, "direct_absorption_at_589_nm_per_μm": 0, "efficiency_of_an_ideal_solar_cell_0.5_μm_thick_by_direct_absorption_percent": 0.2}, "ground_state": {"method": "r²SCAN+rVV10", "program": "dft", "energy_above_hull_meV_per_atom": 202, "magnetic_order": "none"}, "notes_on_the_results": {"notes": ["Every transition is moved up by 1.19 eV, which makes the least direct gap 3.76 eV, as in HSE06. The band gap in HSE06 is 3.62 eV, and without phonons nothing is absorbed between the two.", "The transition across r²SCAN+rVV10's least direct gap, at the zone-boundary point k = (0, 0.5, 0.5), is weak: its Kane energy 2|p|²/m is 0.01 eV, as a mean over polarisations. Several states lie at each end, and the Kane energy is summed over those at one end. The first transition at that point whose mean Kane energy is 1 eV or more lies 1.01 eV higher.", "Some polarisation reaches 1 per μm at 3.78 eV, and at 4.10 eV all of them do, a spread of 0.32 eV. The first polarisation lies along b and the last at 4° from a, 90° apart.", "Up to 11 eV, the mean ε₂, smoothed by 0.1 eV, has 5 peaks, of which the lowest in energy and the most prominent are 3.8 at 5.3 eV, 2.5 at 7.1 eV, 3.7 at 8.1 eV and 2.0 at 9.8 eV."]}, "run_times": {"this_property": ["HSE06 single point with band energies (60 atoms, 18 k-points, bands at 6 k-points): 40 s on 32 vCPUs (AMD EPYC).", "r²SCAN+rVV10 single point with independent-particle optics (60 atoms, 30 k-points, 312 bands, k·p interpolation between the k-points): 53 s on 16 vCPUs (AMD EPYC).", "r²SCAN+rVV10 single point with independent-particle optics (60 atoms, 30 k-points, 1 k-point for the optics, 86 empty bands): 40 s on 16 vCPUs (AMD EPYC).", "Together these used 46 vCPU-minutes."]}}